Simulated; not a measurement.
{"material": "amorphous SiO₂/largely crystalline HfO₂ with an oxide layer of 50% Ag and 50% Lu, at 10.9×10¹⁴ cations/cm²", "family": "thinner and thicker dipole layers between amorphous silica and largely crystalline hafnia", "design": {"dopant": "Lu", "codopant": "Ag", "share": 50, "cations": 12}, "added_cations_1e14_per_cm2": {"Ag": 5.44, "Lu": 5.44}, "method": "Learned potentials made this structure. NEP89 quenched the two films, and PET-MAD relaxed them, and then, with every mass set to 25 u, melted the middle of the stack at 5000 K, held it at 3200 K for 4.5 ps, cooled it to 1400 K in 9 ps and then to 100 K, and relaxed it. r²SCAN at 500 eV (PAW, Γ point, dipole correction) then relaxed it for up to 12 steps, towards 0.12 eV/Å. Atoms tagged 0 stayed where the potentials put them, and those tagged 2 moved as one body. The undoped stacks' and crystalline oxides' values were calculated beforehand in the DFT code, with the same PAW files. A threshold shift is the vacuum step of a blank, which is the same stack with a layer of HfO₂, less this stack's. The blank's layer has as many cations as this one. What HSE06 adds to the blank is taken from a blank with eight. No cell was tested for whether bonds still join the silica to the hafnia.", "check_against_measurements": "At this dose the method failed its check. With La, Al and Y, mean shifts from the blank were 0.37 V off, where predicting no shift gives 0.29, though the three came out in the measured order. From the stack with no layer, which wasn't the check's zero, they were 0.20 V off. The measured values were interpolated or scaled from other doses, and the other elements and quantities are unchecked at this one. No measured shift was compared for Ag. No measured shift was compared for Lu.", "limits": "There is no silicon channel, gate metal or fixed charge, and the layer was put at the interface by hand. The potentials have no explicit long-range electrostatics. PET-MAD's energies favour large dipoles more than r²SCAN's do, so it probably exaggerates differences between layers. The slab's free faces can set its gap. The melt's height is fixed by an assumed volume for each oxide, which the added thickness mostly repeats.", "note": "This is one small glass. Its step scatters from glass to glass by 0.6 to 1.2 V, depending on the layer, so only the mean of many is a prediction. A state's shares are as the DFT code divides it among the atoms, and another division would give other shares.", "zero_of_the_shifts": "The blank only adds HfO₂ to HfO₂, which should shift nothing, yet its vacuum step lies 0.41 ± 0.05 V from that of the stack with no layer, for an unknown cause. So the zero of these shifts is unsure by about that much, and those from the blank were mostly more negative than the measured ones.", "threshold_shift_of_all_cells_V": {"mean": -1.001, "standard_error": 0.092, "cells": 122, "mean_from_the_stack_with_no_layer": -0.573}, "r2SCAN": {"vacuum_step_hafnia_less_silica_eV": -1.524, "slab_gap_eV": 1.889, "highest_filled_state_shares": {"O": 0.48, "Si": 0.0, "Hf": 0.02, "Lu": 0.03, "Ag": 0.47}, "lowest_empty_state_shares": {"O": 0.38, "Si": 0.0, "Hf": 0.05, "Lu": 0.03, "Ag": 0.54}, "threshold_shift_V": -0.19, "largest_force_left_eV_per_angstrom": 0.244, "dopants": {"Ag": {"effective_coordination_number": 2.73, "oxygen_bond_angstrom": 2.263, "share_of_its_oxygens_on_Si": 0.14, "share_of_its_oxygens_on_Hf": 0.79}, "Lu": {"effective_coordination_number": 4.94, "oxygen_bond_angstrom": 2.181, "share_of_its_oxygens_on_Si": 0.23, "share_of_its_oxygens_on_Hf": 0.77}}, "Si_O_Si_bridges": 45, "oxygens_on_one_Si": 6, "O_O_bonds": 0}, "structure_from_the_learned_potentials": {"cell_angstrom": [10.5, 10.5, 30.0], "elements": "O Si Si O O Si Si O O Si O O O O O O Si Si O O O O O Si O O O O O Si O O Si Si Si O O O O O Si O Si O O Si O Si O O O O O O Si Si Si O Si O Si O O O O O Si Si Si O O O O O O O Hf O O Hf Hf O Hf O Hf O O Hf O O O Hf O O Hf O Hf O O Hf O O O O Hf O O O Hf Hf O O O Hf O Hf O Hf O O O Hf O Hf O Hf O O O Hf O O Hf O O Hf O Hf O O O Hf O O Lu O O O O Lu O Lu O O Lu O Ag O O Ag O Ag Lu Ag O Ag Lu Ag", "tags": "011101101001001000001100111100000101100011010011010001100011010011011000122121121211212112122221111211222212211222212111211221121211122122112122111111111111111111111111", "positions_angstrom": [[3.617, 1.126, 7.431], [8.346, 1.188, 12.059], [5.605, 2.27, 11.66], [8.36, 0.946, 10.452], [2.63, 7.328, 5.604], [7.116, 6.738, 11.875], [1.62, 1.314, 10.817], [6.095, 4.151, 5.841], [4.87, 3.37, 12.532], [1.507, 3.139, 6.227], [9.418, 0.23, 6.058], [1.77, 8.3, 9.929], [2.141, 4.634, 5.988], [0.182, 6.115, 6.05], [6.086, 2.869, 10.214], [10.441, 2.784, 5.894], [6.279, 2.517, 6.031], [1.749, 6.162, 6.38], [7.219, 9.412, 6.91], [8.988, 1.961, 7.981], [8.754, 10.416, 12.994], [9.377, 2.414, 12.398], [2.459, 2.173, 5.33], [8.832, 9.543, 7.01], [4.151, 9.605, 13.202], [4.211, 8.955, 10.671], [7.631, 8.266, 12.05], [0.269, 6.47, 10.915], [9.32, 8.074, 6.614], [2.61, 7.685, 8.7], [4.846, 8.746, 6.371], [6.202, 2.205, 7.63], [6.778, 5.261, 6.832], [9.024, 8.806, 12.726], [9.443, 6.507, 6.986], [0.35, 1.015, 9.873], [4.786, 0.9, 11.404], [1.699, 2.822, 7.822], [9.465, 6.393, 8.617], [7.808, 2.2, 5.58], [10.439, 3.544, 11.812], [5.671, 6.776, 11.112], [3.26, 8.761, 6.147], [9.927, 4.163, 10.378], [5.09, 1.649, 5.315], [9.194, 1.832, 6.356], [2.866, 1.649, 9.88], [0.966, 7.9, 11.271], [9.324, 9.931, 8.509], [8.15, 5.965, 10.901], [3.969, 6.852, 9.013], [2.619, 8.9, 7.625], [6.53, 4.688, 8.331], [10.216, 8.888, 11.608], [3.861, 10.136, 11.721], [3.077, 2.262, 8.458], [6.088, 8.315, 7.277], [6.265, 6.781, 6.787], [9.56, 5.756, 10.13], [1.294, 2.65, 11.668], [3.602, 1.123, 5.8], [2.256, 0.095, 11.695], [8.343, 5.433, 6.487], [1.749, 6.509, 7.988], [6.917, 1.756, 12.49], [9.344, 7.781, 13.949], [5.746, 3.326, 8.708], [9.382, 0.893, 9.195], [4.988, 7.713, 9.997], [5.972, 8.356, 8.91], [3.092, 10.142, 5.297], [4.138, 3.494, 8.558], [1.54, 7.706, 18.965], [0.19, 8.041, 22.679], [0.238, 9.792, 24.634], [1.266, 9.768, 21.055], [1.604, 9.79, 23.159], [6.778, 6.239, 21.054], [0.19, 5.725, 15.878], [6.853, 2.784, 23.178], [5.666, 8.099, 20.51], [5.442, 1.038, 22.689], [8.065, 6.069, 19.395], [4.534, 8.711, 19.052], [9.445, 4.535, 24.27], [1.351, 0.917, 18.722], [8.297, 9.788, 24.699], [0.179, 4.607, 20.529], [6.915, 7.719, 18.9], [7.964, 4.534, 22.891], [6.541, 2.872, 20.977], [6.853, 6.285, 23.177], [3.04, 9.788, 24.694], [8.299, 6.288, 24.699], [1.604, 2.79, 23.157], [6.589, 9.91, 20.933], [6.351, 3.936, 17.035], [6.384, 4.995, 18.794], [6.086, 2.296, 18.299], [6.856, 9.786, 23.173], [3.085, 5.338, 14.273], [4.413, 9.203, 16.156], [5.483, 2.784, 24.65], [5.437, 4.533, 22.691], [1.603, 6.29, 23.159], [2.719, 8.041, 22.875], [10.489, 2.68, 16.633], [7.967, 8.036, 22.886], [9.443, 8.037, 24.269], [5.409, 4.554, 20.565], [3.716, 4.132, 19.634], [5.439, 8.029, 22.691], [8.298, 2.784, 24.703], [9.445, 1.037, 24.268], [5.484, 6.282, 24.65], [2.834, 6.014, 19.302], [0.187, 4.539, 22.678], [7.073, 1.163, 19.866], [5.975, 5.762, 16.017], [1.891, 7.703, 12.556], [0.24, 2.79, 24.635], [10.023, 4.468, 17.282], [9.13, 4.276, 19.192], [4.186, 4.538, 24.272], [5.482, 9.786, 24.64], [0.307, 7.998, 20.547], [9.434, 8.96, 19.606], [2.721, 1.038, 22.873], [9.194, 6.703, 17.785], [4.186, 8.037, 24.272], [7.393, 0.055, 18.19], [2.12, 0.472, 15.34], [0.332, 1.005, 20.499], [2.717, 4.542, 22.875], [0.239, 6.288, 24.636], [3.056, 9.306, 14.785], [0.192, 1.044, 22.677], [4.187, 1.037, 24.27], [8.997, 1.419, 20.071], [1.091, 2.804, 20.963], [7.97, 1.036, 22.883], [8.357, 8.923, 17.823], [3.04, 2.789, 24.686], [3.04, 6.291, 24.691], [5.038, 4.812, 13.996], [9.519, 6.332, 20.735], [8.182, 4.341, 16.367], [7.288, 8.165, 16.275], [5.143, 3.286, 15.588], [7.984, 6.507, 15.216], [6.872, 6.031, 13.333], [0.704, 7.527, 17.008], [1.108, 4.855, 18.679], [1.509, 6.139, 21.027], [1.248, 6.208, 13.904], [1.832, 7.887, 15.314], [3.278, 2.35, 18.437], [10.096, 9.376, 16.864], [3.511, 6.378, 17.518], [2.924, 4.554, 16.353], [0.085, 4.596, 13.008], [3.588, 1.951, 15.434], [0.616, 0.716, 16.765], [5.231, 0.489, 17.229], [4.345, 6.445, 20.547], [9.906, 3.003, 14.58], [5.304, 7.574, 17.173], [2.956, 10.02, 18.918]]}, "structure_after_r2SCAN": {"cell_angstrom": [10.5, 10.5, 30.0], "elements": "O Si Si O O Si Si O O Si O O O O O O Si Si O O O O O Si O O O O O Si O O Si Si Si O O O O O Si O Si O O Si O Si O O O O O O Si Si Si O Si O Si O O O O O Si Si Si O O O O O O O Hf O O Hf Hf O Hf O Hf O O Hf O O O Hf O O Hf O Hf O O Hf O O O O Hf O O O Hf Hf O O O Hf O Hf O Hf O O O Hf O Hf O Hf O O O Hf O O Hf O O Hf O Hf O O O Hf O O Lu O O O O Lu O Lu O O Lu O Ag O O Ag O Ag Lu Ag O Ag Lu Ag", "tags": "011101101001001000001100111100000101100011010011010001100011010011011000122121121211212112122221111211222212211222212111211221121211122122112122111111111111111111111111", "positions_angstrom": [[3.617, 1.126, 7.431], [8.245, 1.222, 11.975], [5.542, 2.315, 11.634], [8.242, 0.922, 10.384], [2.63, 7.328, 5.604], [7.058, 6.695, 11.782], [1.598, 1.342, 10.833], [6.095, 4.151, 5.841], [4.693, 3.361, 12.457], [1.507, 3.139, 6.227], [9.418, 0.23, 6.058], [1.722, 8.314, 9.9], [2.141, 4.634, 5.988], [0.182, 6.115, 6.05], [6.084, 2.916, 10.221], [10.441, 2.784, 5.894], [6.279, 2.517, 6.031], [1.749, 6.162, 6.38], [7.219, 9.412, 6.91], [8.988, 1.961, 7.981], [8.56, 10.436, 12.925], [9.343, 2.376, 12.256], [2.459, 2.173, 5.33], [8.832, 9.543, 7.01], [4.143, 9.591, 13.159], [4.17, 8.961, 10.621], [7.516, 8.25, 11.915], [0.208, 6.561, 11.031], [9.32, 8.074, 6.614], [2.61, 7.685, 8.7], [4.846, 8.746, 6.371], [6.202, 2.205, 7.63], [6.778, 5.261, 6.832], [8.867, 8.857, 12.602], [9.443, 6.507, 6.986], [0.289, 1.03, 9.94], [4.833, 0.889, 11.332], [1.699, 2.822, 7.822], [9.465, 6.393, 8.617], [7.808, 2.2, 5.58], [10.415, 3.533, 11.79], [5.605, 6.723, 11.05], [3.26, 8.761, 6.147], [10.008, 4.208, 10.341], [5.09, 1.649, 5.315], [9.194, 1.832, 6.356], [2.833, 1.631, 9.868], [0.855, 8.057, 11.221], [9.324, 9.931, 8.509], [8.134, 5.933, 10.856], [3.969, 6.852, 9.013], [2.619, 8.9, 7.625], [6.53, 4.688, 8.331], [10.06, 8.999, 11.477], [3.893, 10.148, 11.69], [3.077, 2.262, 8.458], [6.088, 8.315, 7.277], [6.265, 6.781, 6.787], [9.575, 5.777, 10.135], [1.297, 2.679, 11.685], [3.602, 1.123, 5.8], [2.271, 0.136, 11.723], [8.343, 5.433, 6.487], [1.749, 6.509, 7.988], [6.874, 1.883, 12.486], [9.212, 7.851, 13.827], [5.746, 3.326, 8.708], [9.347, 0.891, 9.196], [4.971, 7.723, 9.972], [5.972, 8.356, 8.91], [3.092, 10.142, 5.297], [4.138, 3.494, 8.558], [1.062, 7.888, 18.621], [-0.276, 8.292, 22.365], [-0.227, 10.044, 24.32], [0.683, 9.988, 20.701], [1.138, 10.042, 22.845], [6.345, 6.544, 20.735], [-0.212, 5.84, 15.625], [6.387, 3.035, 22.863], [5.164, 8.324, 20.169], [4.976, 1.29, 22.375], [7.691, 6.465, 19.107], [3.982, 8.891, 18.731], [8.979, 4.786, 23.955], [0.912, 1.163, 18.391], [7.831, 10.04, 24.385], [-0.268, 4.841, 20.233], [6.333, 7.948, 18.496], [7.499, 4.785, 22.577], [6.148, 3.111, 20.689], [6.387, 6.536, 22.863], [2.574, 10.04, 24.379], [7.833, 6.539, 24.385], [1.138, 3.041, 22.842], [6.116, 10.135, 20.613], [5.922, 4.135, 16.824], [6.058, 5.237, 18.533], [5.583, 2.523, 18.086], [6.39, 10.037, 22.859], [2.798, 5.559, 13.973], [3.775, 9.368, 15.846], [5.017, 3.035, 24.336], [4.972, 4.785, 22.377], [1.137, 6.542, 22.845], [2.253, 8.292, 22.561], [10.135, 2.867, 16.302], [7.502, 8.287, 22.572], [8.977, 8.288, 23.955], [5.016, 4.804, 20.242], [3.322, 4.342, 19.352], [4.973, 8.281, 22.376], [7.832, 3.035, 24.388], [8.979, 1.289, 23.954], [5.018, 6.534, 24.336], [2.421, 6.209, 18.976], [-0.278, 4.791, 22.364], [6.606, 1.39, 19.6], [5.616, 5.925, 15.75], [1.719, 8.039, 12.577], [-0.226, 3.041, 24.321], [9.634, 4.594, 17.027], [8.697, 4.566, 18.914], [3.72, 4.789, 23.957], [5.017, 10.038, 24.326], [-0.145, 8.158, 20.232], [8.763, 8.618, 19.182], [2.256, 1.29, 22.559], [8.584, 6.813, 17.251], [3.721, 8.288, 23.957], [6.876, 0.314, 17.88], [1.659, 0.612, 14.88], [-0.07, 1.291, 20.182], [2.252, 4.794, 22.561], [-0.227, 6.539, 24.322], [2.527, 9.395, 14.308], [-0.273, 1.295, 22.363], [3.722, 1.288, 23.956], [8.575, 1.518, 19.728], [0.677, 3.065, 20.671], [7.504, 1.288, 22.568], [7.78, 9.181, 17.425], [2.575, 3.041, 24.372], [2.575, 6.542, 24.376], [4.745, 4.964, 13.792], [9.086, 6.504, 20.542], [7.759, 4.349, 16.105], [6.791, 8.418, 15.88], [4.698, 3.44, 15.396], [7.673, 6.638, 15.127], [6.783, 5.981, 13.212], [0.131, 7.753, 16.715], [0.685, 5.058, 18.402], [1.067, 6.404, 20.713], [0.886, 6.338, 13.742], [1.433, 8.01, 15.176], [2.998, 2.524, 18.104], [9.587, 9.657, 16.624], [3.169, 6.446, 17.222], [2.469, 4.65, 16.023], [-0.086, 4.578, 12.98], [3.161, 2.086, 15.042], [0.242, 0.918, 16.399], [4.771, 0.603, 16.831], [3.897, 6.658, 20.256], [8.845, 3.311, 14.347], [4.782, 7.789, 16.799], [2.482, 10.256, 18.525]]}, "run_times": ["melt and quench of 2 cells with the learned potential PET-MAD, 64 runs (168 atoms): 2,308 to 5,326 s each on 4 vCPUs (AMD EPYC, Intel Xeon).", "r²SCAN relaxation, 125 runs (168 atoms): 147 to 1,434 s each on 16 vCPUs (AMD EPYC, Intel Xeon).", "HSE06 single point, 4 runs (168 atoms): 546 to 1,213 s each on 16 vCPUs (AMD EPYC, Intel Xeon)."]}